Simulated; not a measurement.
{"title": "First ligand exchange, on hydroxylated monoclinic ZrO₂(-111), with 4.5 bridging OH per nm²: BCl₃ binds at O–H and loses Cl as HCl", "sort": "first ligand exchange", "process": "Steps of this sort occur in a precursor's half-cycle of atomic layer deposition. These molecules and this surface are one of many combinations that were calculated for comparison, and need not be a working process.", "equation": "O–H* + BCl₃ → O–BCl₂* + HCl", "notation": "A star marks what is bound to the surface.", "surface": "hydroxylated monoclinic ZrO₂(-111), with 4.5 bridging OH per nm²", "molecules": ["BCl₃, boron trichloride", "HCl, hydrogen chloride"], "series": [{"series": "on several surfaces: BCl₃ binds at X–H and loses Cl as HCl", "what_changes": "the surface", "here": "hydroxylated monoclinic ZrO₂(-111), with 4.5 bridging OH per nm²"}, {"series": "on hydroxylated monoclinic ZrO₂(-111), with 4.5 bridging OH per nm²: MCl₃ binds at O–H and loses Cl as HCl", "what_changes": "the central atom M", "here": "B"}], "method": {"slab": "The slab was cut from the bulk crystal, with 3 trilayers, of which the lowest is held. Water was split on it, at places that were sought with the learned potential PET-MAD and ranked in r²SCAN+rVV10. Its back has the same ending, which is held too. The cell has r²SCAN+rVV10's own lattice constants. Every OH bridges two Zr, whereas half of those on the like face of HfO₂ are terminal, so the two differ in their sites as well as their cation. For this record DFT relaxed all but the 45 held atoms of the slab's 126 (Zr₃₆H₁₂O₇₈), in a periodic cell of 11.97 by 12.18 Å at 114° (1.33 nm²) that is 25 Å high.", "dft": "Plane-wave PAW DFT in our DFT code, with a cutoff of 540 eV (around which the plane waves fade out), the Γ point alone, Gaussian smearing of 0.01 eV and a dipole correction. Each gas is one molecule in a box, at the same cutoff. Structures were converged on r²SCAN+rVV10's own forces, to 0.03 eV/Å unless a doubt says otherwise, by our optimiser, in which a learned potential only chooses the next point. Each energy is then a single point with a search for lower electronic states, magnetic ones included. The values in HSE06-D3(BJ), rev-vdW-DF2, RPBE and ωB97M-V are such single points on r²SCAN+rVV10's structures, and not those methods' own minima or saddles. RPBE has no dispersion term, so can put a state that dispersion binds, as it does a large adsorbed molecule, far too high. The values on a finer k-mesh are single points on the same structures. VASP 6.6.1 repeated r²SCAN+rVV10's single points, with its own PAW datasets and a cutoff of 600 eV.", "search": "Paths were searched with the potential PET-MAD (PET-MAD-S 1.6, learned from r²SCAN without spin), with D3(BJ) added. From 12 choices of reacting atoms it relaxed 280 poses with the bonds half made, tried to climb from 44 of them to saddles, and drove the bonds from 20 other starts, and found 23 paths, repeats included. The choices were of these sorts: at an OH bonded to two Zr, with that group's own hydrogen; at an O atom bonded to three Zr, with the proton of a neighbour, an OH bonded to two Zr. A second learned potential made 136 further searches for saddles and relaxed 200 poses of the adsorbed gas. 6 of the lowest paths were then tried in DFT. The record gives one that runs downhill from the gas if there is one, and otherwise the lowest, preferring those without side reactions. Each saddle has a negative curvature in DFT, and was followed down on both sides. A lower path, or another reaction altogether, may exist. Any barrier between the gas and the path's start wasn't searched for in DFT.", "zero_point_terms": "They are harmonic, from the vibrations of 8 atoms at and around the reacting bonds, with all the others held. Each is for r²SCAN+rVV10's own states, and needn't suit a method whose value is between others. ", "warnings": "The optimiser's points go through the program's interface for dynamics, which can warn of a trajectory's energy whenever the search jumps to an unrelated structure. A real change of electronic state at a given structure shows against its single point, and is then listed as a doubt."}, "known_errors": ["This sort of step missed our check against measurements. Against 4 measured apparent activation energies, of silanes with silica's OH and of water with Al–CH₃, with zero-point terms added, r²SCAN+rVV10 was off by 0.27 eV on average (31% of their mean size), and too low in 2. On the same structures the error was 0.26 eV (30%) in HSE06-D3(BJ), 0.28 eV (33%) in rev-vdW-DF2, 0.48 eV (56%) in RPBE. Of 5 differences over 0.3 eV between those cases, r²SCAN+rVV10 had the right sign in 3, and was off by 0.45 eV (55%) on average. One reference was measured in supercritical CO₂, and one is our slope through two measured rates. No barrier of a metal precursor, or on a nitride, was checked. As a rough test of energies, one molecule's ligand exchanges in r²SCAN+rVV10 released this share of a whole cycle's measured heat, which includes the film's condensation: 72% for Al₂O₃.", "In 97 random steps of this kind, searched with one potential, a second search with twice the tries found a path more than 0.1 eV lower, or one with no barrier, in 16, where barriers averaged 0.9 eV. Three slower ones hadn't ended, and neither search can find a mechanism that wasn't among its routes.", "On our structures, mostly of non-metals, VASP's single points repeated 133 of r²SCAN+rVV10's barriers to 0.008 eV on average (1% of their mean size), and 159 reaction energies to 0.012 eV (1%). A finer k-mesh moved such values by under 0.01 eV on average (under 1%), and by 0.17 eV at most.", "Energies are electronic ones, extrapolated to no smearing, with no zero-point, thermal or entropy terms and no spin–orbit coupling. They hold for this slab and coverage, and the slab's size wasn't varied for this case."], "doubts": ["Some of these results are doubtful; see the notes after them."], "reacting_bonds": {"site_and_mechanism": "at an OH bonded to two Zr, with that group's own hydrogen", "bonds_to_form": ["H126–Cl128", "B127–O118"], "bonds_to_break": ["O118–H126"], "bonds_free_to_break_or_stay": ["B127–Cl128"]}, "outcome": "Two saddles were found on the path.", "values": [{"quantity": "barrier"}, {"quantity": "saddle's energy from the gas"}, {"quantity": "reverse barrier, out of an earlier well"}, {"quantity": "adsorption energy", "definition": "The energy of the adsorbed complex less that of the reactants apart. It's negative where the gas binds. The value includes a change of the surface's own, in which Zr103–O119 parted. Places near the reacting sites were searched, and DFT also began from the lowest pose of a separate search over the whole face.", "eV": {"r²SCAN+rVV10": -2.67, "HSE06-D3(BJ)": -2.87, "rev-vdW-DF2": -2.3, "RPBE": -0.81, "ωB97M-V": -2.8, "r²SCAN+rVV10 on a finer k-mesh": -2.68, "r²SCAN+rVV10 in VASP": -2.64}, "agreement": "The slab's 4 methods with dispersion agree on the sign, and span 0.57 eV, or 21% of r²SCAN+rVV10's value. RPBE, without dispersion, has the same sign as r²SCAN+rVV10.", "zero_point_term_to_add_eV": {"r²SCAN+rVV10": 0.03}}, {"quantity": "reaction energy, with further reactions", "definition": "The energy of the products apart less that of the reactants apart. It's negative where the step releases energy. The surface after was relaxed from this path's end, and may not be in its lowest form. It isn't that of the equation as written, since other bonds have changed too (in the surface after the step, Zr98–Cl129, Zr105–B127 and O108–B127 formed, and B127–Cl129 parted).", "eV": {"r²SCAN+rVV10": -2.45, "HSE06-D3(BJ)": -2.76, "rev-vdW-DF2": -2.16, "RPBE": -1.38, "ωB97M-V": -2.58, "r²SCAN+rVV10 on a finer k-mesh": -2.43, "r²SCAN+rVV10 in VASP": -2.44}, "agreement": "The slab's 4 methods with dispersion agree on the sign, and span 0.60 eV, or 24% of r²SCAN+rVV10's value. RPBE, without dispersion, has the same sign as r²SCAN+rVV10.", "zero_point_term_to_add_eV": {"r²SCAN+rVV10": -0.09}}, {"quantity": "reaction energy to the lowest product found", "definition": "The same equation's energy, to the lowest product of a separate search over sites and conformers, which a learned potential proposed and DFT relaxed. No path to that product was calculated. This case's series take this value. Its route or site, before it relaxed: at an OH bonded to two Zr, with that group's own hydrogen. In it O118 is bonded to B127 and Zr98; B127 is bonded to O118, O108, Cl128 and Cl130.", "eV": {"r²SCAN+rVV10": -2.38, "HSE06-D3(BJ)": -2.69, "rev-vdW-DF2": -2.12, "RPBE": -1.33, "ωB97M-V": -2.5, "r²SCAN+rVV10 on a finer k-mesh": -2.37, "r²SCAN+rVV10 in VASP": -2.35}, "agreement": "The slab's 4 methods with dispersion agree on the sign, and span 0.57 eV, or 24% of r²SCAN+rVV10's value. RPBE, without dispersion, has the same sign as r²SCAN+rVV10."}, {"quantity": "reaction energy before anything leaves, with further reactions", "definition": "The energy of the path's end less that of the reactants apart. It isn't that of the equation as written, since other bonds have changed too (in the path's end, Zr98–Cl129 and O108–B127 formed, and B127–Cl129 parted).", "eV": {"r²SCAN+rVV10": -2.98, "HSE06-D3(BJ)": -3.31, "rev-vdW-DF2": -2.65, "RPBE": -1.56, "ωB97M-V": -3.01, "r²SCAN+rVV10 on a finer k-mesh": -2.97, "r²SCAN+rVV10 in VASP": -2.97}, "agreement": "The slab's 4 methods with dispersion agree on the sign, and span 0.66 eV, or 22% of r²SCAN+rVV10's value. RPBE, without dispersion, has the same sign as r²SCAN+rVV10.", "zero_point_term_to_add_eV": {"r²SCAN+rVV10": -0.05}}, {"quantity": "desorption energy of what leaves, with further reactions", "definition": "The energy of the products apart less that of the path's end. It includes the surface's relaxation afterwards, and no barrier to it was searched for. It isn't that of the equation as written, since other bonds have changed too (in the surface after the step, Zr98–Cl129, Zr105–B127 and O108–B127 formed, and B127–Cl129 parted; in the path's end, Zr98–Cl129 and O108–B127 formed, and B127–Cl129 parted).", "eV": {"r²SCAN+rVV10": 0.53, "HSE06-D3(BJ)": 0.55, "rev-vdW-DF2": 0.49, "RPBE": 0.18, "ωB97M-V": 0.43, "r²SCAN+rVV10 on a finer k-mesh": 0.53, "r²SCAN+rVV10 in VASP": 0.53}, "agreement": "The slab's 4 methods with dispersion agree on the sign, and span 0.12 eV, or 23% of r²SCAN+rVV10's value. RPBE, without dispersion, has the same sign as r²SCAN+rVV10.", "zero_point_term_to_add_eV": {"r²SCAN+rVV10": -0.04}}], "states": {"about": "All of these are r²SCAN+rVV10's, unless a key names another method. An atom's number is its place in the cell, and a bonded neighbour is any atom within about 1.3 times the sum of the covalent radii, which at a saddle can be a mere contact. Energies count from the surface before the step, with any arriving gas far away. An imaginary wavenumber is from DFT's curvature along a direction that the optimiser's model gave, so its size is a lower limit. Stiff vibrations are the harmonic ones above 1300 cm⁻¹, of the atoms around the reacting bonds alone. A slab's gap and edges are those of the whole thin slab at its k-points, surface states and underside included, so they aren't the material's own. Where a molecule has no bound empty level, its LUMO is a state of its box. The dipole is the whole cell's, and is positive where its positive end is on top.", "in_order": [{"state": "the surface before the step", "is": "a minimum", "lengths_Å": {"O118–H126": 0.96}, "stiff_vibrations_per_cm": [3777], "bonded_neighbours_Å": {"O118": "H126 0.96, Zr98 2.19, Zr105 2.36", "H126": "O118 0.96"}, "bader_charges_e": {"O118": -1.26, "H126": 0.56}, "gap_eV": {"r²SCAN+rVV10": 4.43, "HSE06-D3(BJ)": 5.56}, "band_edges_from_the_vacuum_eV": {"r²SCAN+rVV10": {"highest_filled": -6.52, "lowest_empty": -2.09}, "HSE06-D3(BJ)": {"highest_filled": -7.22, "lowest_empty": -1.67}}, "dipole_e_Å": 0.0}, {"state": "the arriving gas", "is": "a molecule of BCl₃", "lengths_Å": {"B127–Cl128": 1.74}, "bonded_neighbours_Å": {"B127": "Cl128 1.74, Cl129 1.74, Cl130 1.74", "Cl128": "B127 1.74"}, "bader_charges_e": {"B127": 2.12, "Cl128": -0.71}, "homo_lumo_gap_eV": {"r²SCAN+rVV10": 5.6, "HSE06-D3(BJ)": 6.52}}, {"state": "the adsorbed complex", "is": "a minimum off the path, the lowest that was found with the gas whole, which may lie at another site", "energy_eV": -2.67, "lengths_Å": {"B127–Cl128": 1.93, "B127–O107": 1.4, "Cl130–Zr100": 2.88}, "stiff_vibrations_per_cm": [3783], "bonded_neighbours_Å": {"Zr100": "O79 2.00, O94 2.06, O113 2.08, O109 2.12, O89 2.26, O107 2.38, Cl130 2.88", "B127": "O107 1.40, Cl130 1.88, Cl129 1.89, Cl128 1.93", "Cl128": "B127 1.93, Zr103 2.91", "Cl130": "B127 1.88, Zr100 2.88"}, "bader_charges_e": {"Zr100": 2.64, "O107": -1.56, "B127": 2.16, "Cl128": -0.7, "Cl130": -0.71, "sum over the atoms from the gas": 0.03}, "gap_eV": {"r²SCAN+rVV10": 4.38, "HSE06-D3(BJ)": 5.49}, "dipole_e_Å": -0.24}, {"state": "the path's start", "is": "a minimum", "energy_eV": -2.32, "lengths_Å": {"H126–Cl128": 2.59, "B127–O118": 1.44, "O118–H126": 0.97, "B127–Cl128": 1.81}, "stiff_vibrations_per_cm": [3776], "bonded_neighbours_Å": {"O118": "H126 0.97, B127 1.44, Zr105 2.33", "H126": "O118 0.97", "B127": "O118 1.44, Cl128 1.81, Cl130 1.89, Cl129 1.96", "Cl128": "B127 1.81"}, "bader_charges_e": {"O118": -1.42, "H126": 0.62, "B127": 2.16, "Cl128": -0.73, "sum over the atoms from the gas": 0.01}, "gap_eV": {"r²SCAN+rVV10": 4.42, "HSE06-D3(BJ)": 5.52}, "dipole_e_Å": -0.5, "other_bonds_since_the_reactants": "Zr98–Cl129 and Zr102–Cl130 formed, and Zr98–O118 parted"}, {"state": "saddle 1", "is": "a saddle", "energy_eV": -1.17, "lengths_Å": {"H126–Cl128": 2.08, "B127–O118": 1.43, "O118–H126": 0.98, "B127–Cl128": 2.3}, "angles_deg": {"O118–H126–Cl128": 114, "B127–Cl128–H126": 53, "H126–O118–B127": 106, "Cl128–B127–O118": 87}, "imaginary_wavenumber_per_cm": 503, "stiff_vibrations_per_cm": [3396], "bonded_neighbours_Å": {"O118": "H126 0.98, B127 1.43, Zr105 2.22", "H126": "O118 0.98", "B127": "O118 1.43, O108 1.88, Cl130 1.90, Cl129 1.91, Cl128 2.30", "Cl128": "B127 2.30"}, "bader_charges_e": {"O118": -1.47, "H126": 0.64, "B127": 2.1, "Cl128": -0.67}, "gap_eV": {"r²SCAN+rVV10": 3.28, "HSE06-D3(BJ)": 4.29}, "dipole_e_Å": -1.05, "other_bonds_since_the_reactants": "Zr98–Cl129, Zr102–Cl130 and O108–B127 formed, and Zr98–O118 parted"}, {"state": "intermediate 1", "is": "a minimum", "energy_eV": -2.99, "lengths_Å": {"H126–Cl128": 1.73, "B127–O118": 1.4, "O118–H126": 1.08, "B127–Cl128": 3.69}, "stiff_vibrations_per_cm": [1849], "bonded_neighbours_Å": {"O118": "H126 1.08, B127 1.40, Zr105 2.24", "H126": "O118 1.08", "B127": "O118 1.40, O108 1.42, Cl130 1.86, Cl129 2.06", "Cl128": "none"}, "bader_charges_e": {"O118": -1.46, "H126": 0.6, "B127": 2.27, "Cl128": -0.71}, "gap_eV": {"r²SCAN+rVV10": 3.32, "HSE06-D3(BJ)": 4.3}, "dipole_e_Å": -1.1, "other_bonds_since_the_reactants": "Zr98–Cl129, Zr102–Cl130 and O108–B127 formed, and Zr98–O118 parted"}, {"state": "saddle 2", "is": "a saddle", "energy_eV": -2.96, "lengths_Å": {"H126–Cl128": 1.4, "B127–O118": 1.35, "O118–H126": 1.42, "B127–Cl128": 3.66}, "angles_deg": {"O118–H126–Cl128": 168, "B127–Cl128–H126": 20, "H126–O118–B127": 119, "Cl128–B127–O118": 42}, "imaginary_wavenumber_per_cm": 65, "stiff_vibrations_per_cm": [1548], "bonded_neighbours_Å": {"O118": "B127 1.35, Zr105 2.16", "H126": "Cl128 1.40", "B127": "O118 1.35, O108 1.41, Cl130 1.85, Cl129 2.28", "Cl128": "H126 1.40"}, "bader_charges_e": {"O118": -1.47, "H126": 0.48, "B127": 2.28, "Cl128": -0.55}, "gap_eV": {"r²SCAN+rVV10": 4.43, "HSE06-D3(BJ)": 5.52}, "dipole_e_Å": -0.88, "other_bonds_since_the_reactants": "Zr98–Cl129, Zr102–Cl130 and O108–B127 formed, and Zr98–O118 parted"}, {"state": "the path's end", "is": "a minimum", "energy_eV": -2.98, "lengths_Å": {"H126–Cl128": 1.37, "B127–O118": 1.34, "O118–H126": 1.52, "B127–Cl128": 3.68}, "stiff_vibrations_per_cm": [1313, 1862], "bonded_neighbours_Å": {"O118": "B127 1.34, Zr105 2.17", "H126": "Cl128 1.37", "B127": "O118 1.34, O108 1.39, Cl130 1.81", "Cl128": "H126 1.37"}, "bader_charges_e": {"O118": -1.48, "H126": 0.45, "B127": 2.33, "Cl128": -0.51}, "gap_eV": {"r²SCAN+rVV10": 4.35, "HSE06-D3(BJ)": 5.4}, "dipole_e_Å": -0.84, "other_bonds_since_the_reactants": "Zr98–Cl129, Zr102–Cl130 and O108–B127 formed, and Zr98–O118 and B127–Cl129 parted"}, {"state": "the surface after the step", "is": "a minimum", "lengths_Å": {"B127–O118": 1.32}, "stiff_vibrations_per_cm": [1387], "bonded_neighbours_Å": {"O118": "B127 1.32, Zr105 2.10", "B127": "O118 1.32, O108 1.39, Cl130 1.82, Zr105 2.61"}, "bader_charges_e": {"O118": -1.49, "B127": 2.32}, "gap_eV": {"r²SCAN+rVV10": 4.34, "HSE06-D3(BJ)": 5.39}, "band_edges_from_the_vacuum_eV": {"r²SCAN+rVV10": {"highest_filled": -7.18, "lowest_empty": -2.83}, "HSE06-D3(BJ)": {"highest_filled": -7.83, "lowest_empty": -2.44}}, "dipole_e_Å": -0.55, "other_bonds_since_the_reactants": "Zr98–Cl129, Zr102–Cl130 and O108–B127 formed, and Zr98–O118 and B127–Cl129 parted"}, {"state": "the leaving gas", "is": "a molecule of HCl", "lengths_Å": {"H126–Cl128": 1.28}, "stiff_vibrations_per_cm": [2968], "bonded_neighbours_Å": {"H126": "Cl128 1.28", "Cl128": "H126 1.28"}, "bader_charges_e": {"H126": 0.29, "Cl128": -0.29}, "homo_lumo_gap_eV": {"r²SCAN+rVV10": 7.77, "HSE06-D3(BJ)": 8.29}}]}, "structures": {"about": "Positions in Å of the reacting groups and the atoms that hold them, with the vacuum along +z. The slab is periodic in its plane, so two bonded atoms may be printed a cell apart. The minima and saddles are r²SCAN+rVV10's.", "the path's start": "Zr98 -3.60 9.44 14.23; Zr102 -1.09 7.02 14.43; Zr105 -0.58 11.00 14.72; O108 -1.58 9.06 14.76; O118 -1.31 10.62 16.90; H126 -1.45 11.43 17.41; B127 -1.83 9.49 17.64; Cl128 -1.97 9.87 19.41; Cl129 -3.62 9.09 16.98; Cl130 -0.78 7.93 17.38", "saddle 1": "Zr98 -3.64 9.44 14.25; Zr102 -1.08 6.98 14.46; Zr105 -0.55 11.06 14.75; O108 -1.64 9.06 15.07; O118 -1.22 10.54 16.80; H126 -1.19 10.92 17.71; B127 -1.72 9.21 16.94; Cl128 -1.73 9.58 19.21; Cl129 -3.62 8.98 16.91; Cl130 -0.71 7.62 17.14", "saddle 2": "Zr98 -3.69 9.44 14.27; Zr102 -1.05 6.90 14.43; Zr105 -0.50 11.12 14.79; O108 -1.57 8.97 15.03; O118 -1.17 10.49 16.75; H126 -0.21 10.72 17.78; B127 -1.48 9.21 16.42; Cl128 0.93 10.95 18.57; Cl129 -3.70 9.06 16.86; Cl130 -0.78 7.72 17.28"}, "notes_on_the_results": {"doubts": ["By the path's end, Zr98–Cl129 and O108–B127 formed, and B127–Cl129 parted too. The equation doesn't show that, and the energies include it.", "By the surface after the step, Zr105–B127 formed too. The equation doesn't show that, and the energies include it."]}, "run_times": ["search for the step's paths with the learned potential PET-MAD and D3(BJ) (130 atoms): 7,361 s on 16 vCPUs (AMD EPYC).", "first guesses at the step's saddles with the learned potential PET-MAD and D3(BJ) (130 atoms): 495 s on 16 vCPUs (AMD EPYC).", "searches for saddles and their ends with a learned potential, and not DFT, 3 runs (130 atoms): 16 to 281 s each on one shared H100.", "relaxations with a learned potential, and not DFT, 2 runs (128 to 130 atoms): 31 to 38 s each on one shared H100.", "checks of the proposed structures with the learned potential PET-MAD and D3(BJ), 2 runs (130 atoms): 55 to 865 s each on 8 vCPUs (AMD EPYC).", "r²SCAN+rVV10 relaxation in our DFT code, with the learned potential PET-MAD choosing the steps, 9 runs (126 to 130 atoms): 53 to 122 s each on 16 vCPUs (AMD EPYC, AMD EPYC 9755, Intel Xeon, Intel Xeon 6975P-C).", "r²SCAN+rVV10 single point in our DFT code, with a search for lower electronic states, 16 runs (126 to 130 atoms): 78 to 287 s each on 16 vCPUs (AMD EPYC, AMD EPYC 9755, Intel Xeon, Intel Xeon 6975P-C).", "r²SCAN+rVV10 relaxation of a molecule in our DFT code, with the learned potential PET-MAD choosing the steps, 2 runs (2 to 4 atoms): 16 to 18 s each on 8 vCPUs (AMD EPYC).", "r²SCAN+rVV10 single point of a molecule in our DFT code, with a search for lower electronic states, 4 runs (2 to 4 atoms): 18 to 46 s each on 8 vCPUs (AMD EPYC).", "r²SCAN+rVV10 search for saddles and their ends in our DFT code, with the learned potential PET-MAD choosing the steps (130 atoms): 2,749 s on 16 vCPUs (Intel Xeon 6975P-C).", "search for the lowest product with the learned potential PET-MAD and D3(BJ) (130 atoms): 692 s on 16 vCPUs (AMD EPYC).", "relaxations with the learned potential PET-MAD and D3(BJ) (128 atoms): 88 s on 16 vCPUs (Intel Xeon).", "rev-vdW-DF2 single point in our DFT code, with a search for lower electronic states, 2 runs (126 to 128 atoms): 51 to 74 s each on 16 vCPUs (AMD EPYC).", "RPBE single point in our DFT code, with a search for lower electronic states, 2 runs (126 to 128 atoms): 57 to 79 s each on 16 vCPUs (AMD EPYC, Intel Xeon).", "HSE06-D3(BJ) single point in our DFT code, with a search for lower electronic states (128 atoms): 792 s on 16 vCPUs (Intel Xeon).", "ωB97M-V single point in our DFT code, with a search for lower electronic states (128 atoms): 2,996 s on 16 vCPUs (Intel Xeon).", "rev-vdW-DF2 single point of a molecule in our DFT code, with a search for lower electronic states, 2 runs (2 to 4 atoms): 16 to 18 s each on 8 vCPUs (AMD EPYC).", "RPBE single point of a molecule in our DFT code, with a search for lower electronic states, 2 runs (2 to 4 atoms): 7 to 11 s each on 8 vCPUs (AMD EPYC, Intel Xeon).", "HSE06-D3(BJ) single point of a molecule in our DFT code, with a search for lower electronic states, 2 runs (2 to 4 atoms): 24 to 39 s each on 8 vCPUs (AMD EPYC, Intel Xeon).", "ωB97M-V single point of a molecule in our DFT code, with a search for lower electronic states, 2 runs (2 to 4 atoms): 38 to 57 s each on 8 vCPUs (AMD EPYC, Intel Xeon).", "HSE06-D3(BJ) single point in our DFT code, with a search for lower electronic states (126 atoms): 25 s on one H200.", "ωB97M-V single point in our DFT code, with a search for lower electronic states (126 atoms): 35 s on one H200.", "rev-vdW-DF2 single points on 7 structures in our DFT code, with a search for lower electronic states (130 atoms): 593 s on 16 vCPUs (AMD EPYC 9755).", "RPBE single points on 7 structures in our DFT code, with a search for lower electronic states (130 atoms): 493 s on 16 vCPUs (AMD EPYC 9755).", "HSE06-D3(BJ) single points on 7 structures in our DFT code, with a search for lower electronic states (130 atoms): 4,055 s on 16 vCPUs (Intel Xeon 6975P-C).", "ωB97M-V single points on 7 structures in our DFT code, with a search for lower electronic states (130 atoms): 21,889 s on 16 vCPUs (AMD EPYC 9755).", "r²SCAN+rVV10 single points on 7 structures in our DFT code, with a search for lower electronic states (130 atoms): 3,708 s on 16 vCPUs (AMD EPYC 9755).", "r²SCAN+rVV10 force constants by finite differences in our DFT code, 8 runs (126 to 130 atoms): 214 to 962 s each on 16 vCPUs (AMD EPYC, AMD EPYC 9755, Intel Xeon, Intel Xeon 6975P-C).", "r²SCAN+rVV10 force constants by finite differences in our DFT code, 2 runs (2 to 4 atoms): 60 to 77 s each on 8 vCPUs (AMD EPYC, Intel Xeon).", "search for paths from the adsorbed complex with the learned potential PET-MAD and D3(BJ) (130 atoms): 4,513 s on 8 vCPUs (AMD EPYC 9755)."]}